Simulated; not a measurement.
{"formula": "Cr2Ni5Rh", "space_group": "Immm", "property": "plasma frequency and Fermi velocity", "method": {"name": "r²SCAN", "program": "The DFT code and BoltzTraP2 26.3.1", "known_error": "In our tests on 28 metals, its plasma frequencies missed the measured ones by 13% in the median and were mostly too high, most of all in the magnets Fe and FeSn, at 1.7 and 2.6 times the measured."}, "notes": ["BoltzTraP2 interpolated the bands from 2471 irreducible k-points. The sums over the Fermi surface are at 300 K, without spin–orbit coupling. The plasma frequency is Drude's, unscreened. All electrons are taken to have one mean free path λ, which isn't calculated. Correlations that make electrons heavier are left out.", "These are the figures of the magnetic order that is given, and can change much with that order.", "The remaining notes are on the crystal's structure and ground state.", "r²SCAN puts the magnetic metals Cr, Fe and Co too low in energy beside many of their compounds, so one that has been made can seem unstable, most of all where that element is among its competing phases.", "r²SCAN can give a metal moments that are too large, or that the real one lacks, and can choose the wrong order."], "values": {"plasma_frequency_eV": 4.84, "rms_fermi_velocity_1e5_m_per_s": 2.92, "resistivity_times_mean_free_path_1e-16_ohm_m2": 6.93, "lowest_plasma_frequency_eV": 4.69, "highest_plasma_frequency_eV": 4.93, "resistivity_times_mean_free_path_along_best_axis_1e-16_ohm_m2": 6.57, "resistivity_times_mean_free_path_along_worst_axis_1e-16_ohm_m2": 7.34, "spin_polarisation_of_current_percent": -20}, "structure": {"cell": {"a": 5.053, "b": 5.061, "c": 7.27}, "sites": [["Cr", "2a", 0, 0, 0], ["Cr", "2d", 0.5, 0, 0.5], ["Ni", "2b", 0, 0.5, 0.5], ["Ni", "8k", 0.25, 0.25, 0.25], ["Rh", "2c", 0.5, 0.5, 0]], "relaxed_in": "r²SCAN", "starting_structure": "a calculated one from the Alexandria database"}, "ground_state": {"method": "r²SCAN", "program": "dft", "energy_above_hull_meV_per_atom": 63, "magnetic_order": "ferrimagnetic"}, "notes_on_the_results": {"notes": ["The plasma frequency is 4.93 eV along c, 4.89 along a and 4.69 along b, with a root mean square of 4.84.", "The resistivity times λ is 6.57 × 10⁻¹⁶ Ω m² along c, 6.91 along a and 7.34 along b, with a harmonic mean of 6.93.", "The mean plasma frequency is 3.05 eV for the majority spin and 3.76 eV for the minority spin, which add in squares. In these sums the two spins have 0.52 and 0.70 states per eV and atom, with root-mean-square velocities of 2.83 and 2.99 × 10⁵ m/s. With one relaxation time, the current's spin polarisation is 20%, in favour of the minority spin."]}, "run_times": {"this_property": ["r²SCAN single point with band energies, 12 runs (8 atoms, 10×10×10 k-mesh, spin-polarised): from 12 s (bands at 125 k-points) to 79 s (bands at 494 k-points) on 16 vCPUs, summing to 7.5 min.", "BoltzTraP2, band interpolation and Boltzmann transport, 4 runs (8 atoms, 25 bands): from 17 s (125 irreducible k-points) to 73 s (2,471 irreducible k-points) on 4 vCPUs (AMD EPYC), summing to 2.1 min.", "Together these used 2.1 vCPU-hours."]}}